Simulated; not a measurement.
{"formula": "Ag2HgSiSe3S", "space_group": "Cm", "property": "spin–orbit splittings at the band edges", "method": {"name": "r²SCAN with spin–orbit coupling", "program": "dft", "known_error": "In our tests on 11 semiconductors with no atom heavier than tellurium, r²SCAN's split-off energies were typically 5% under the measured ones (in Carrier and Wei, arXiv:cond-mat/0403409), while its gaps are usually too narrow, and its spin splittings have had only one test against measurement (Sakano et al., arXiv:1205.3005)."}, "notes": ["The bands, and so the gap, were made self-consistent with spin–orbit coupling, with no atom moved.", "Coordinates of k are in the reciprocal axes of the conventional cell.", "The remaining notes are on the crystal's structure and ground state.", "r²SCAN+rVV10 puts Cu's and Ag's filled d levels too high, so such a compound's gap is typically 0.6 to 1.1 eV too narrow, and can close."], "caution": "Some of these results are doubtful; see the notes after them.", "values": {"r²SCAN_gap_without_the_coupling_eV": 0.66, "r²SCAN_gap_with_the_coupling_eV": 0.64, "valence_top_at": "near k = (0.96, 0, −0.4)", "conduction_bottom_at": "Γ", "valence_spin_splitting_meV": 40, "valence_spin_splitting_coefficient_α_eV_Å": 0.25, "conduction_spin_splitting_meV": 0, "conduction_spin_splitting_coefficient_α_eV_Å": 0.17}, "structure": {"cell": {"a": 8.233, "b": 8.092, "c": 7.083, "beta": 124.71}, "sites": [["Ag", "4b", 0, 0.2216, 0], ["Hg", "2a", 0.5828, 0, 0.5001], ["Si", "2a", 1.0372, 0, 0.4786], ["Se", "2a", 0.6978, 0, 0.2221], ["Se", "4b", 0.1248, 0.2211, 0.7218], ["S", "2a", 0.1646, 0, 0.2918]], "relaxed_in": "r²SCAN+rVV10", "starting_structure": "a calculated one from the Open Quantum Materials Database"}, "ground_state": {"method": "r²SCAN+rVV10", "program": "dft", "energy_above_hull_meV_per_atom": 42, "magnetic_order": "none"}, "notes_on_the_results": {"notes": ["r²SCAN's gap with the coupling, 0.64 eV, is well under HSE06's with spin–orbit coupling, 1.20, which can make the spin splittings many times too large.", "Without the coupling, neither edge is a threefold level that lies clear of the other bands, so no split-off energy is given.", "Spins at the valence edge: the band's two branches lie 40 meV apart. The edge lies 0.096 Å⁻¹ from the zone-boundary point k = (1, 0, −0.5), where time reversal makes them meet, and 18 meV higher than the band there. Near that point they part by 2αk, with a linear coefficient α of 0.25 eV Å roughly along [1 0 3], 0.11 along [0 1 0], and next to nothing at right angles to both. The spins mix Rashba's pattern with Dresselhaus's. Their component along any one axis makes up at most 85% of their squared length, with each direction of k weighted by its splitting squared. By the same measure, Rashba's pattern makes up 49%.", "Spins at the conduction edge: the band's two branches lie within 1 meV of each other. Near Γ they part by 2αk, with a linear coefficient α of 0.17 eV Å roughly across [3 0 1] and next to nothing along it. The spins mix Rashba's pattern with Dresselhaus's. Their component along any one axis makes up at most 61% of their squared length, with each direction of k weighted by its splitting squared. By the same measure, Rashba's pattern makes up 80%.", "The remaining notes are on the crystal's structure and ground state.", "The crystal's relaxation moved far from the starting structure."]}, "run_times": {"this_property": ["r²SCAN single point, 2 runs (8 atoms): 10 s (60 k-points) and 21 s (200 k-points) on 4 vCPUs (AMD EPYC).", "r²SCAN single point with band energies (8 atoms, 128 k-points, bands at 173 k-points): 15 s on 16 vCPUs (AMD EPYC).", "r²SCAN single point with band energies (8 atoms, 128 k-points, bands at 10 k-points): 14 s on 4 vCPUs (AMD EPYC).", "r²SCAN+SOC single point with band energies (8 atoms, 75 k-points, with a search for the band edges over many further k-points): 26 s on 16 vCPUs (AMD EPYC).", "Together these used 14 vCPU-minutes."]}}